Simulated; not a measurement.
{"formula": "CsFeS2", "space_group": "Immm", "property": "electronic permittivity and Born charges", "method": {"name": "HSE06 perturbation theory, with the ions held, on the structure from r²SCAN+rVV10, in its magnetic order", "program": "dft", "known_error": "In our tests of HSE06 on 15 magnetic insulators, beside four in which it gave no value or didn't finish, the electronic permittivity was typically 6% from the measured one, and no crystal's mean error was much over 10%, except in two compounds of Eu, whose values were 20 and 51% too high."}, "notes": ["The indices and the reflectance, at normal incidence, hold well below the gap and above the vibrations, and the polarisability is by Clausius and Mossotti's relation. A single permittivity is a mean over directions, and the single index and the reflectance follow from the mean electronic permittivity. The principal indices are listed lowest first, and the birefringence is their spread.", "Tensors have x along a and y in the plane of a and b, and a Born tensor is that of the atom at its site's listed position, with a row for each direction of the field. An element's sites are numbered in the structure's order.", "The structure's stability wasn't tested in HSE06.", "The remaining notes are on the crystal's structure and ground state.", "Without a U, the gap in r²SCAN+rVV10 of a compound with moments on an open d shell can be several times too narrow.", "r²SCAN+rVV10 can choose the wrong magnetic order, or give one to a crystal that really has none."], "caution": "Some of these results are doubtful; see the notes after them.", "structure": {"cell": {"a": 5.436, "b": 7.103, "c": 11.737}, "sites": [["Cs", "4i", 0, 0, 0.3305], ["Fe", "4e", 0.2486, 0, 0], ["S", "4g", 0, 0.2485, 0], ["S", "4j", 0.5, 0, 0.1504]], "relaxed_in": "r²SCAN+rVV10", "starting_structure": "a measured one from the Crystallography Open Database"}, "values": {"electronic_permittivity": 4.43, "refractive_index": 2.1, "principal_refractive_indices": [1.907, 1.967, 2.404], "birefringence": 0.497, "reflectance_below_the_gap": 0.127, "electronic_polarisability_Å3_per_formula_unit": 14.4, "electronic_permittivity_tensor": [[5.78, 0, 0], [0, 3.87, 0], [0, 0, 3.64]], "born_charges_e": [{"site": "Cs", "mean": 1.43, "tensor": [[1.38, 0, 0], [0, 1.5, 0], [0, 0, 1.4]]}, {"site": "Fe", "mean": 1.76, "tensor": [[3.12, 0, 0], [0, 1.1, 0], [0, 0, 1.06]]}, {"site": "S1", "mean": -1.57, "tensor": [[-2.22, 0, 0], [0, -1.95, 0], [0, 0, -0.55]]}, {"site": "S2", "mean": -1.61, "tensor": [[-2.28, 0, 0], [0, -0.65, 0], [0, 0, -1.91]]}]}, "ground_state": {"method": "r²SCAN+rVV10", "program": "dft", "energy_above_hull_meV_per_atom": 0, "magnetic_order": "antiferromagnetic"}, "notes_on_the_results": {"notes": ["Where the gap without exact exchange is narrow or closed, as it is here, HSE06's electronic permittivity can be far off."]}, "run_times": {"this_property": ["HSE06 single point (8 atoms, 24 k-points, spin-polarised): 31 s on 16 vCPUs (Intel Xeon).", "HSE06 DFPT permittivity and Born charges with their ground state (8 atoms, 24 k-points, further k-points of its own for the field's response, spin-polarised): 5.0 min on 32 vCPUs (Intel Xeon).", "Together these used 2.8 vCPU-hours."]}}